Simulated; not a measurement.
{"title": "The resistivity that dilute C adds to Mo3Si", "method": "Plane-wave PAW DFT in our DFT code, at 570 eV with a Fermi–Dirac smearing of 0.1 eV. In a small cell of 64 sites, r²SCAN relaxed each defect from one or more shaken starts with no symmetry, and the lowest end was searched for lower electronic and magnetic states in each functional but LAK, which is run without spin, and only where r²SCAN finds no moment. A moment that gains under 0.01 eV is dropped. That form, and up to two within 0.2 eV of it, were then relaxed with their symmetry held in a large cell of 216 sites at the crystal's own lattice, which chose between them. The resistivity is that of a lone defect in the infinite metal, to all orders in the large cell's self-consistent potential (on 3×3×3 k-points), and is averaged over its equivalent sites and orientations. One at.% is one defect for each 100 of the crystal's atoms. PBEsol, RPBE and LAK take the same structure, scaled to their own volume of the crystal. It's the cold, dilute limit, with no phonons, clusters or Kondo effect, and with no spin–orbit coupling unless that is named.", "our tests": "In our r²SCAN tests on about ten symmetric defects in six good metals, a denser mesh or a smearing of 0.04 eV changed the resistivity by at most 2%, and a cell of half the size by at most 4% (or 5% for one very weak scatterer). On 28 impurities' places, about twice as many fresh starts of the same kinds found nothing lower by more than about 0.01 eV, but other kinds of start often did. The functionals' spread is no bound on the error. Every guest between the sites also had a separate search, which began with it in a host atom's place. That found a lower form for about one in twelve, all in compounds, and their records give that form or tell of it. About half of all the guests between the sites also had a wider search in VASP, which led to a form lower than ours for about 4% of them, so some of the rest probably have one too. Where H, B, C, N, O, F, P, S, Cl or Ar stands for a host atom, it was also searched from farther off that site. That found a lower form or pair at about one site in five, as their records say. Other guests had that search only in a few roomy hosts. About 600 of the searched sites also had a wider search in VASP, which led to a still lower form or pair at about 4% of them, so some of the rest probably have one too.", "lab check": "This method passed its lab check on elemental metals. The main method differed from the measured residual resistivities of 67 solutes and vacancies, in 12 elemental metals, by 30% on average, where our limit for passing is 35%. The 6 vacancies were off by a factor of 1.6 on average (5 too high), and the 12 solutes in cobalt by a factor of 1.6 on average (11 too low). The worst was a magnetic solute, too low by a factor of 4.9 in r²SCAN, but within a quarter in three other functionals. The main method differed from 6 less certain values, among them Ru's only two, by a factor of 2.3 on average. We found no measurement for Rh, Ir or a compound.", "host": {"formula": "Mo3Si", "structure": "A15", "space group": "Pm-3n (223)", "a, b and c in r²SCAN, Å": [4.884, 4.884, 4.884]}, "defects": [{"defect": "C between the sites", "the added resistivity in the dilute limit, in µΩ·cm per at.%, as a mean over directions": {"r²SCAN": 12.2, "PBEsol": 11.8, "RPBE": 12.1, "LAK": 12.7}, "the methods' range, as % of their mean": 7, "that resistivity from the small cell, in r²SCAN": {"relaxed": 13.0}, "the relaxed defect, in r²SCAN": {"nearest atoms' distances from it, Å (and those of their sites in the perfect crystal)": ["1 Si at 1.74 (1.20)", "1 Mo at 1.91 (1.55)"], "largest move of a host atom, Å": 0.54, "swelling of the crystal at a fixed number of sites, Å³, from the stress": 10.0, "Bader charge, e": -1.96, "host atoms' median Bader charges, e": {"Si": -0.61, "Mo": 0.2}}, "search": {"starts": 5, "of which ended in this form": 2, "next lowest ends, in r²SCAN": [{"eV higher, in the small cell": 0.32, "nearest atoms": {"Mo": 5, "Si": 2}, "shortest distance, Å": 1.89}]}}, {"defect": "C bound to a vacancy on the Si site", "the added resistivity in the dilute limit, in µΩ·cm per at.%, as a mean over directions": {"r²SCAN": 6.23, "PBEsol": 6.05, "RPBE": 6.25, "LAK": 6.51}, "the methods' range, as % of their mean": 7, "that resistivity from the small cell, in r²SCAN": {"relaxed": 6.01, "with the host's atoms left on their sites": 4.64}, "the relaxed defect, in r²SCAN": {"nearest atoms' distances from it, Å (and those of their sites in the perfect crystal)": ["1 Mo at 2.15 (2.06)", "1 Mo at 2.41 (2.44)", "2 Mo at 2.42 (2.49)", "2 Mo at 2.45 (2.55)"], "largest move of a host atom, Å": 0.1, "distance from the site's middle, Å": 0.67, "swelling of the crystal at a fixed number of sites, Å³, from the stress": -3.8, "Bader charge, e": -1.25, "host atoms' median Bader charges, e": {"Si": -0.62, "Mo": 0.21}}, "search": {"starts": 6, "of which ended in this form": 4, "next lowest ends, in r²SCAN": [{"eV higher, in the small cell": 1.77, "nearest atoms": {"Mo": 7}, "shortest distance, Å": 1.94}]}}, {"defect": "C bound to a vacancy on the Mo site", "the added resistivity in the dilute limit, in µΩ·cm per at.%, as a mean over directions": {"r²SCAN": 16.3, "PBEsol": 16.3, "RPBE": 16.3, "LAK": 16.4}, "the methods' range, as % of their mean": 1, "that resistivity from the small cell, in r²SCAN": {"relaxed": 15.7, "with the host's atoms left on their sites": 18.5}, "the relaxed defect, in r²SCAN": {"nearest atoms' distances from it, Å (and those of their sites in the perfect crystal)": ["1 Si at 2.01 (1.92)", "1 Mo at 2.20 (2.18)", "1 Mo at 2.24 (2.60)", "1 Mo at 2.30 (2.66)", "1 Mo at 2.42 (2.43)", "1 Mo at 2.48 (2.52)"], "largest move of a host atom, Å": 0.39, "distance from the site's middle, Å": 0.98, "swelling of the crystal at a fixed number of sites, Å³, from the stress": -5.4, "Bader charge, e": -1.56, "host atoms' median Bader charges, e": {"Si": -0.62, "Mo": 0.21}}, "search": {"starts": 6, "of which ended in this form": 4, "next lowest ends, in r²SCAN": [{"eV higher, in the small cell": 1.24, "nearest atoms": {"Si": 2, "Mo": 4}, "shortest distance, Å": 1.98}]}}], "where it sits": {"about": "Each place's energy over the lowest one's, in eV, with any host atom that it replaces returned to the crystal. Vibrations are left out, and this doesn't say how much dissolves. The energies depend on the host's chemical potentials, and are given at the two outer bounds, where one of its own point defects costs nothing. A compound that forms a second phase first can stop an eV or more short of either. A functional is left out if those defects lack it, or if in it they would form by themselves. A place that is lowest at both bounds is lowest at any composition, and otherwise these don't settle it.", "at the bound that is rich in Mo": {"between the sites": {"r²SCAN": 1.06, "PBEsol": 1.14, "RPBE": 0.86}, "bound to a vacancy on the Si site": {"r²SCAN": 0.0, "PBEsol": 0.0, "RPBE": 0.0}, "bound to a vacancy on the Mo site": {"r²SCAN": 1.43, "PBEsol": 1.41, "RPBE": 1.17}}, "at the bound that is rich in Si": {"between the sites": {"r²SCAN": 0.61, "PBEsol": 0.66, "RPBE": 0.56}, "bound to a vacancy on the Si site": {"r²SCAN": 2.47, "PBEsol": 2.31, "RPBE": 2.3}, "bound to a vacancy on the Mo site": {"r²SCAN": 0.0, "PBEsol": 0.0, "RPBE": 0.0}}, "halfway between those": {"between the sites": {"r²SCAN": 0.12, "PBEsol": 0.19, "RPBE": 0.13}, "bound to a vacancy on the Si site": {"r²SCAN": 0.52, "PBEsol": 0.45, "RPBE": 0.57}, "bound to a vacancy on the Mo site": {"r²SCAN": 0.0, "PBEsol": 0.0, "RPBE": 0.0}}}, "series": ["The resistivity of C between the sites in conductors for wiring", "The resistivity of foreign atoms between the sites of Mo3Si", "The resistivity of C in place of an atom in conductors for wiring", "The resistivity of foreign atoms on the Si site of Mo3Si", "The resistivity of foreign atoms on the Mo site of Mo3Si"], "structures, in r²SCAN": {"crystal": {"primitive vectors, Å": [[4.8844, 0.0, 0.0], [0.0, 4.8844, 0.0], [0.0, 0.0, 4.8844]], "atoms, Å": ["Si 0 0 0", "Si 2.4422 2.4422 2.4422", "Mo 2.4422 0 3.6633", "Mo 2.4422 0 1.2211", "Mo 0 1.2211 2.4422", "Mo 0 3.6633 2.4422", "Mo 1.2211 2.4422 0", "Mo 3.6633 2.4422 0"], "supercell, in primitive vectors": [[3, 0, 0], [0, 3, 0], [0, 0, 3]]}, "C between the sites": {"place in the crystal, Å": [0.648, 1.004, 0.0], "nearest atoms, from there": ["C 0 0 0", "Si -0.98 -1.434 0", "Mo 0.745 1.762 0", "Mo -1.829 1.417 0", "Mo 1.764 -0.943 1.223", "Mo 1.764 -0.943 -1.223", "Mo -0.634 0.196 2.351", "Mo -0.634 0.196 -2.351", "Si 1.83 1.496 2.468", "Si 1.83 1.496 -2.468", "Mo -0.674 -2.259 2.48", "Mo -0.674 -2.259 -2.48", "Mo 3.112 1.515 0", "Mo 0.558 -3.504 0", "Mo -3.171 -1.046 1.24", "Mo -3.171 -1.046 -1.24", "Mo -0.637 2.667 2.444", "Mo -0.637 2.667 -2.444", "Si -0.665 3.934 0", "Mo -1.945 -3.625 0", "Si -3.079 1.423 2.432", "Si -3.079 1.423 -2.432", "Mo 1.788 -0.997 3.659", "Mo 1.788 -0.997 -3.659", "Si 4.217 -0.982 0", "Mo -4.281 1.425 0", "Mo 2.996 -3.421 0"]}, "C bound to a vacancy on the Si site": {"place in the crystal, Å": [0.0, 0.0, 0.0], "nearest atoms, from there": ["C 0.572 0 0.348", "Mo 1.191 2.35 0.004", "Mo 1.191 -2.35 0.004", "Mo 0.028 1.213 2.373", "Mo 0.028 -1.213 2.373", "Mo 2.402 0 -1.212", "Mo -0.017 1.207 -2.419", "Mo -0.017 -1.207 -2.419", "Mo -1.237 2.409 -0.008", "Mo -1.237 -2.409 -0.008", "Mo -2.443 0 1.195", "Mo -2.451 0 -1.22", "Mo 2.511 0 1.265", "Si -2.431 2.437 2.438", "Si -2.431 -2.437 2.438", "Si 2.44 2.436 -2.433", "Si 2.44 -2.436 -2.433", "Si -2.449 2.441 -2.446", "Si -2.449 -2.441 -2.446", "Si 2.46 2.444 2.448", "Si 2.46 -2.444 2.448", "Mo -2.433 0 3.641", "Mo 3.654 2.437 0.006", "Mo 2.44 0 -3.651", "Mo -0.001 3.651 -2.442", "Mo 3.654 -2.437 0.006", "Mo -0.001 -3.651 -2.442"]}, "C bound to a vacancy on the Mo site": {"place in the crystal, Å": [2.442, 0.0, 3.663], "nearest atoms, from there": ["C 0.239 0.952 -0.035", "Mo -0.006 0.009 -2.053", "Mo 0.002 0.017 2.054", "Si -0.002 -2.432 -1.179", "Si -2.458 -0.028 1.194", "Si 2.477 -0.049 1.227", "Si -0.027 2.524 -1.253", "Mo 2.432 1.212 -1.172", "Mo -1.231 2.44 1.183", "Mo -1.218 -2.458 1.22", "Mo 1.223 -2.467 1.224", "Mo 1.244 2.475 1.192", "Mo -2.476 -1.223 -1.22", "Mo 2.473 -1.24 -1.211", "Mo -2.506 1.212 -1.23", "Si 0.004 2.394 3.619", "Si 2.396 0.005 -3.623", "Si 0.003 -2.401 3.64", "Si -2.404 0.001 -3.641", "Mo 1.221 -2.423 -3.631", "Mo -2.428 1.224 3.631", "Mo -1.223 -2.426 -3.634", "Mo -2.427 -1.224 3.64", "Mo 2.437 1.224 3.637", "Mo 1.214 2.44 -3.642", "Mo -1.228 2.438 -3.648", "Mo 2.436 -1.227 3.653"]}}, "run_times": ["r²SCAN relaxation of the perfect crystal in our DFT code (8 atoms): 7 s on 8 vCPUs (AMD EPYC).", "r²SCAN relaxations from several starts, without symmetry, in our DFT code, 3 runs (64 to 65 atoms): 789 to 1,405 s each on 16 vCPUs (AMD EPYC, Intel Xeon).", "r²SCAN search for lower electronic states in our DFT code, 3 runs (64 to 65 atoms): 735 to 1,277 s each on 16 vCPUs (Intel Xeon).", "PBEsol stresses of the perfect crystal, for its volume, in our DFT code (8 atoms): 12 s on 8 vCPUs (AMD EPYC).", "PBEsol search for lower electronic states in our DFT code, 3 runs (64 to 65 atoms): 372 to 756 s each on 16 vCPUs (Intel Xeon, Intel Xeon 6975P-C).", "RPBE stresses of the perfect crystal, for its volume, in our DFT code (8 atoms): 12 s on 8 vCPUs (AMD EPYC).", "RPBE search for lower electronic states in our DFT code, 3 runs (64 to 65 atoms): 441 to 767 s each on 16 vCPUs (Intel Xeon, Intel Xeon 6975P-C, Intel Xeon Platinum 8259CL).", "r²SCAN relaxation in our DFT code, in which at least one calculation stopped for want of memory, 3 runs: 332 to 1,832 s each on 16 vCPUs (Intel Xeon, Intel Xeon 6975P-C).", "r²SCAN relaxation in our DFT code, 3 runs (216 to 217 atoms): 24 to 38 s each on one H100.", "r²SCAN residual resistivity in our DFT code, 7 runs (64 to 217 atoms): 191 to 1,535 s each on 16 vCPUs (AMD EPYC, AMD EPYC 9755, Intel Xeon 6975P-C).", "PBEsol residual resistivity in our DFT code, in which at least one calculation stopped for want of memory, 2 runs: 438 to 785 s each on 16 vCPUs (Intel Xeon, Intel Xeon 6975P-C).", "PBEsol residual resistivity in our DFT code, 2 runs (216 to 217 atoms): 31 to 38 s each on one H100.", "RPBE residual resistivity in our DFT code, 2 runs (216 to 217 atoms): 483 to 921 s each on 16 vCPUs (AMD EPYC, Intel Xeon 6975P-C).", "LAK stresses of the perfect crystal, for its volume, in our DFT code (8 atoms): 23 s on 8 vCPUs (AMD EPYC).", "LAK residual resistivity in our DFT code, in which at least one calculation stopped for want of memory, 3 runs: 222 to 1,086 s each on 16 vCPUs (Intel Xeon, Intel Xeon 6975P-C).", "LAK residual resistivity in our DFT code, 3 runs (216 to 217 atoms): 32 to 45 s each on one H100.", "r²SCAN single point on the perfect supercell in our DFT code, 2 runs (64 to 216 atoms): 10 to 45 s each on 16 vCPUs (AMD EPYC).", "PBEsol single point on the perfect supercell in our DFT code (216 atoms): 26 s on 16 vCPUs (AMD EPYC).", "RPBE single point on the perfect supercell in our DFT code (216 atoms): 36 s on 16 vCPUs (AMD EPYC).", "r²SCAN stresses of the perfect crystal, for its volume, in our DFT code (8 atoms): 22 s on 8 vCPUs (AMD EPYC).", "PBEsol residual resistivity in our DFT code (216 atoms): 1,178 s on 16 vCPUs (Intel Xeon).", "r²SCAN residual resistivity in our DFT code, in which at least one calculation stopped for want of memory: 1,039 s on 16 vCPUs (AMD EPYC 9755).", "r²SCAN residual resistivity in our DFT code (216 atoms): 36 s on one H100.", "RPBE residual resistivity in our DFT code, in which at least one calculation stopped for want of memory: 288 s on 16 vCPUs (Intel Xeon).", "RPBE residual resistivity in our DFT code (216 atoms): 36 s on one H100."]}